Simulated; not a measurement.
{"formula": "Ca3Pd8Bi", "space_group": "R3m", "property": "optical response and colour of a metal", "method": {"name": "r²SCAN", "program": "dft", "known_error": "In our tests on 21 metals, its reflectance near 633 nm missed the measured one by 4 percentage points in the median, but by 19 to 28 in copper, TiN and AuAl₂, and in an earlier test by 38 in VN."}, "notes": ["The spectrum is that of independent particles, without local fields or spin–orbit coupling. The free electrons' damping isn't calculated, but taken as 0.1 eV. The transitions between bands are smeared by 0.1 eV, and their lifetimes, which would smooth peaks and dips, are left out.", "A reflectance is a flat surface's at normal incidence, and the colour is that of its mirror reflection in daylight. They and ε are means over polarisations. The film is free-standing and has that mean ε, and the sunlight is AM1.5G. The sphere is far smaller than the wavelength, and a value for a range is a mean over photon energy.", "The lowest plasmon is taken as the first energy at which ε₁ rises through zero with an ε₂ under 2, or under 5 if that zero is sharp. The strongest peak of energy loss can lie far higher. Over 8 eV ε₁ often grazes zero, so the plasmon can be many eV wide, and another zero could have counted. Its energy hasn't been tested against measurement."], "values": {"unscreened_plasma_energy_of_free_electrons_eV": 2.96, "least_unscreened_plasma_energy_over_polarisations_eV": 2.59, "polarisation_of_plasmon_and_onset": "across c", "lowest_plasmon_eV": 9.19, "interband_onset_eV": null, "reflectance_percent": {"450 nm": 50, "550 nm": 55, "633 nm": 58, "650 nm": 59}, "permittivity_at_633_nm": {"ε1": -4.8, "ε2": 19}, "interband_ε2": {"0.5 eV": 75, "0.75 eV": 47, "1 eV": 31, "1.25 eV": 25, "1.5 eV": 27, "2 eV": 18, "3 eV": 12, "5 eV": 6.0}, "plasmonic_quality_−ε1/ε2_at_633_nm": 0.25, "colour_CIELAB": {"L*": 79, "a*": 1, "b*": 4, "C*": 4}, "sunlight_absorbed_by_an_opaque_piece_percent": 41, "daylight_through_a_10_nm_film_percent": 26, "width_of_hyperbolic_range_eV": 0.0, "absorption_of_a_small_sphere_in_water_um2_per_um3": {"400 to 700 nm": 18, "700 to 1350 nm": 5.3}, "mean_interband_ε2_from_800_to_2500_nm": 37}, "structure": {"cell": {"a": 5.435, "c": 26.517}, "sites": [["Ca", "3a", 0, 0, 0], ["Ca", "3a", 0, 0, 0.1286], ["Ca", "3a", 0, 0, 0.5104], ["Pd", "3a", 0, 0, 0.3145], ["Pd", "3a", 0, 0, 0.815], ["Pd", "9b", 0.1655, 0.8345, 0.3998], ["Pd", "9b", 0.1664, 0.8336, 0.8978], ["Bi", "3a", 0, 0, 0.6386]], "relaxed_in": "r²SCAN", "starting_structure": "a calculated one from the Alexandria database"}, "ground_state": {"method": "r²SCAN", "program": "dft", "energy_above_hull_meV_per_atom": 31, "magnetic_order": "none"}, "notes_on_the_results": {"notes": ["The free electrons' plasma energy is 2.96 eV (3.1 across c and 2.6 along c). The plasmon is given for light polarised across c, where the crystal conducts best. That polarisation's ε₁ first rises through zero at 1.26 eV, but with an ε₂ of 27 that is too damped to count as a plasmon. The lowest zero that is sharp, or has little loss, is the plasmon at 9.19 eV.", "For light polarised across c, the ε₂ of the transitions between bands is already over 1 at 0.3 eV, the lowest energy that is looked at, so no onset is given. A clear window, in which it stays under 1 just above the plasmon, is looked for only where the plasmon lies under 5 eV.", "At 633 nm, depending on the polarisation, it reflects 58% across c and 60% along c, a contrast of 2 points.", "The absorption of a small sphere of it in water has no strong, clear peak between 0.5 and 5 eV, but rises to 84 μm² per μm³ by 5 eV. The sphere's plasmon needs ε₁ near −3.5 and a small ε₂.", "From 1.42 eV to 1.55 eV, ε₁ is negative for one polarisation and positive for another. But to count as hyperbolic it has to be larger in size than ε₂ in both, and no such range is 0.05 eV wide. Within that stretch it comes nearest at 1.49 eV, where ε is −1.1 + 27i across c and 1.3 + 27i along c."]}, "run_times": {"this_property": ["r²SCAN single point with independent-particle optics (12 atoms, 256 k-points, 217 bands, k·p interpolation between the k-points): 3.1 min on 4 vCPUs (AMD EPYC)."]}}